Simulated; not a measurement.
{"formula": "Ti3Mo2In", "space_group": "P4/mmm", "property": "electric field gradients and quadrupole couplings", "method": {"name": "r²SCAN", "program": "dft", "known_error": "In our tests on 74 crystals, 83 quadrupole couplings of various elements lay typically 10% from the measured ones, and within 25% four times in five, though small ones can be far off."}, "notes": ["The gradients are for atoms at rest. Vzz is the tensor's principal value of largest size. A coupling is the size of eQVzz/h, for the isotope's tabulated quadrupole moment Q (Stone, IAEA, INDC(NDS)-0833, 2021). A site's number counts its element's sites in the structure's order.", "Spin–orbit coupling is left out, which can move the gradients at and beside In. In our tests it moved some heavy elements' by next to nothing, and Bi's in Bi₂Se₃ by over half."], "caution": "Some of these results are doubtful; see the notes after them.", "structure": {"cell": {"a": 3.255, "c": 9.588}, "sites": [["Ti", "1a", 0, 0, 0], ["Ti", "2g", 0, 0, 0.3042], ["Mo", "2h", 0.5, 0.5, 0.1653], ["In", "1d", 0.5, 0.5, 0.5]], "relaxed_in": "r²SCAN", "starting_structure": "a calculated one from the Alexandria database"}, "values": {"sites": {"Ti1": {"Vzz_1e21_V_per_m2": -0.79, "asymmetry": 0.0, "isotope": "49Ti", "quadrupole_coupling_size_MHz": 4.7, "highest_NQR_line_MHz": 1.01}, "Ti2": {"Vzz_1e21_V_per_m2": 2.46, "asymmetry": 0.0, "isotope": "49Ti", "quadrupole_coupling_size_MHz": 14.7, "highest_NQR_line_MHz": 3.14}, "Mo": {"Vzz_1e21_V_per_m2": 5.19, "asymmetry": 0.0, "isotope": "95Mo", "quadrupole_coupling_size_MHz": 2.76, "highest_NQR_line_MHz": 0.828}, "In": {"Vzz_1e21_V_per_m2": -9.86, "asymmetry": 0.0, "Vzz_axis": "along c (towards a neighbouring Mo)", "isotope": "115In", "quadrupole_coupling_size_MHz": 184, "highest_NQR_line_MHz": 30.7}}}, "ground_state": {"method": "r²SCAN", "program": "dft", "energy_above_hull_meV_per_atom": 39, "magnetic_order": "none"}, "notes_on_the_results": {"notes": ["By Löwdin's projections, In's p orbital along the axis of Vzz holds 0.99 electrons, and the two across it 0.82 each on average. These counts move charge from anions to cations, so they compare only between sites with like neighbours, and to about 0.03 electron. In our tests an imbalance of under 0.2 electron followed the gradient poorly.", "At Ti1, Ti2 and Mo, a coarser mesh of k-points may change the gradient by up to a quarter, or by 0.04 × 10²¹ V/m² where it is small."]}, "run_times": {"this_property": ["r²SCAN single point with electric field gradients (6 atoms, 3,888 k-points): 12 s on 16 vCPUs (AMD EPYC).", "r²SCAN single point with electric field gradients (6 atoms, 1,800 k-points): 19 s on 4 vCPUs (AMD EPYC).", "r²SCAN single point (6 atoms, 864 k-points): 17 s on 4 vCPUs (AMD EPYC).", "Together these used 5.6 vCPU-minutes."]}}